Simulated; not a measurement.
{"formula": "CdBeS2", "space_group": "Pna2_1", "property": "effective masses", "method": {"name": "r²SCAN without spin–orbit coupling or phonons, as the bare bands' conductivity masses, averaged over each edge's carriers at 300 K", "program": "The DFT code and BoltzTraP2 26.3.1", "known_error": "In our tests against HSE06 with spin–orbit coupling, r²SCAN's mean masses were 8% off for the electrons of 12 semiconductors and 13% off for the holes of nine, which were mostly too light."}, "notes": ["A carrier's mass is the harmonic mean over directions.", "The distance to the next band is the least at one k-point, among the states within 0.1 eV of the edge.", "The remaining notes are on the crystal's structure and ground state.", "The gap in r²SCAN is typically 20 to 30% too narrow, by our tests."], "structure": {"cell": {"a": 6.443, "b": 7.657, "c": 6.196}, "sites": [["Cd", "4a", 0.0892, 0.1223, 0], ["Be", "4a", 0.0707, 0.6257, 0.0008], ["S", "4a", 0.0502, 0.596, 0.6592], ["S", "4a", 0.1111, 0.1543, 0.5927]], "relaxed_in": "r²SCAN", "starting_structure": "a calculated one from the Alexandria database"}, "values": {"electron_mass_mₑ": 0.31, "electron_masses_by_direction_mₑ": {"along b": 0.28, "along c": 0.28, "along a": 0.39}, "electron_density_of_states_mass_mₑ": 0.3, "effective_density_of_conduction_states_at_300_K_per_cm3": 4.1e+18, "conduction_bottom_at": "Γ", "distance_to_the_next_conduction_band_eV": 0.72, "hole_mass_mₑ": 1.1, "hole_masses_by_direction_mₑ": {"along a": 0.68, "along b": 1.2, "along c": 1.8}, "hole_density_of_states_mass_mₑ": 1.3, "effective_density_of_valence_states_at_300_K_per_cm3": 3.7e+19, "valence_top_at": "Γ", "distance_to_the_next_valence_band_eV": 0.0}, "ground_state": {"method": "r²SCAN", "program": "dft", "energy_above_hull_meV_per_atom": 31, "magnetic_order": "none"}, "run_times": {"this_property": ["r²SCAN single point with band energies (16 atoms, 36 k-points, bands at 39 k-points): 23 s on 4 vCPUs (Intel Xeon).", "r²SCAN single point with band energies, 5 runs (16 atoms, 36 k-points): from 11 s (bands at 96 k-points) to 26 s (bands at 320 k-points) on 16 vCPUs (AMD EPYC), summing to 98 s.", "BoltzTraP2, band interpolation and Boltzmann transport (16 atoms, 5 bands, 444 irreducible k-points): 9 s on 4 vCPUs (Intel Xeon).", "Together these used 28 vCPU-minutes."]}}